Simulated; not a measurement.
{"formula": "YCu2Sn2", "space_group": "P4/nmm", "property": "Mössbauer parameters", "of": {"nucleus": "119Sn"}, "method": {"name": "r²SCAN", "program": "dft", "known_error": "In our tests its isomer shifts missed 27 measured ones by 0.12 mm/s on average, and its splittings were typically a quarter off, and too large for tin(II)."}, "notes": ["The parameters are for atoms at rest. Velocities are for the γ ray of 23.87 keV. The splitting has the sign of eQVzz, for the excited level's tabulated quadrupole moment Q of −132 mb (Stone, IAEA, INDC(NDS)-0833, 2021). A site's number counts its element's sites in the structure's order.", "The isomer shift is against CaSnO₃ or SnO₂, from the density at the nucleus by a straight line that is fitted to the measured shifts of 27 sites. How well it ranks similar crystals hasn't been tested.", "Spin–orbit coupling is left out, which can move the gradients at and beside Sn. In our tests it moved some heavy elements' by next to nothing, and Bi's in Bi₂Se₃ by over half.", "The remaining notes are on the crystal's structure and ground state.", "r²SCAN puts grey tin, the reference for Sn, about 0.1 eV per atom too far below white tin, the metal (against the real difference in Mehl et al., arXiv:2010.07168). So a metal's formation energy can be about 0.1 eV too high for each Sn atom, as our fit to measured intermetallics also finds, with a wide scatter. That changes its energy above the hull only where elemental Sn is a competing phase."], "caution": "The crystal's structure or ground state is in some doubt; see the notes after the results.", "structure": {"origin_choice": 2, "cell": {"a": 4.342, "c": 10.741}, "sites": [["Y", "2c", 0.25, 0.25, 0.235], ["Cu", "2a", 0.75, 0.25, 0], ["Cu", "2c", 0.25, 0.25, 0.6394], ["Sn", "2b", 0.75, 0.25, 0.5], ["Sn", "2c", 0.25, 0.25, 0.8703]], "relaxed_in": "r²SCAN", "starting_structure": "a calculated one from the Materials Project"}, "values": {"sites": {"Sn1": {"isomer_shift_mm_per_s": 1.91, "quadrupole_splitting_mm_per_s": 1.18, "Vzz_1e21_V_per_m2": -14.3, "asymmetry": 0, "Vzz_axis": "along c"}, "Sn2": {"isomer_shift_mm_per_s": 1.61, "quadrupole_splitting_mm_per_s": 0.04, "Vzz_1e21_V_per_m2": -0.43, "asymmetry": 0, "Vzz_axis": "along c (towards a neighbouring Cu)"}}, "mean_isomer_shift_mm_per_s": 1.76}, "ground_state": {"method": "r²SCAN", "program": "dft", "energy_above_hull_meV_per_atom": 48, "magnetic_order": "none"}, "notes_on_the_results": {"notes": ["By Löwdin's projections, Sn1's valence shell holds 1.45 s and 3.03 p electrons, of which the p orbital along the axis of Vzz holds 1.21 electrons, and the two across it 0.91 each on average; Sn2's valence shell holds 1.42 s and 3.46 p electrons, of which the p orbital along the axis of Vzz holds 1.15 electrons, and the two across it 1.16 each on average. These counts move charge from anions to cations, so they compare only between sites with like neighbours, and to about 0.03 electron. In our tests such counts followed large changes of a gradient, but not always those of about 10%. In a few test crystals an s electron was worth about +3.6 mm/s of shift, and a p electron −0.4.", "The remaining notes are on the crystal's structure and ground state.", "Learned potentials relaxed some other structures of this formula and put them higher, and DFT didn't calculate them, so one may still be lower."]}, "run_times": {"this_property": ["r²SCAN single point with electric field gradients, 2 runs (10 atoms): 11 s (968 k-points) and 16 s (1,960 k-points) on 16 vCPUs (AMD EPYC).", "r²SCAN single point (10 atoms, 432 k-points): 18 s on 4 vCPUs (AMD EPYC).", "Together these used 8.4 vCPU-minutes."]}}